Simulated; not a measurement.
{"formula": "Cu2GaAlSe2S2", "space_group": "C2", "property": "Seebeck coefficient against doping and temperature", "of": {"carriers": "holes"}, "method": {"name": "Boltzmann equation at a constant relaxation time, on HSE06's bands with spin–orbit coupling, as our own script fitted them to its levels and r²SCAN's", "program": "The DFT code and BoltzTraP2 26.3.1", "known_error": "In our only tests with gaps over 1 eV in r²SCAN, on three oxides and TiCoSb, whose gaps reach 2.2 eV, it fell short of all 14 measured coefficients, typically by a third."}, "notes": ["BoltzTraP2 interpolated the bands from 446 k-points that symmetry leaves distinct, and misses further points near the edges by about 2 meV.", "Each mass is that of one parabolic band with as many holes and the same conductivity or Seebeck coefficient.", "The values without an axis are for grains of all orientations side by side. In so low a symmetry the axes are the conductivity's principal ones, which are found anew at each doping and temperature.", "While one sign of carrier conducts, the coefficient depends on how the relaxation time changes with energy, and not on its length. The second set of values has scattering in proportion to the density of states, which in doped crystals missed measurements by more, nearly always falling short, and sometimes had the wrong sign.", "Doping only moves the Fermi level in the static crystal's bands, which is crude at 10²¹ per cm³. Phonon drag and polarons are left out, and whether the crystal can be so doped or so heated isn't calculated.", "The remaining notes are on the crystal's structure and ground state.", "r²SCAN puts Cu's and Ag's filled d levels too high, so such a compound's gap is typically 0.6 to 1.1 eV too narrow, and can close."], "values": {"net_doping_per_cm3": [1e+18, 1e+19, 1e+20, 1e+21], "seebeck_coefficient_microvolt_per_K": {"300 K": [524, 332, 174, 77], "600 K": [674, 477, 289, 141], "900 K": [752, 554, 359, 184]}, "seebeck_coefficient_with_scattering_by_density_of_states_microvolt_per_K": {"300 K": [409, 220, 82, 21], "600 K": [547, 351, 172, 53], "900 K": [631, 433, 243, 90]}, "seebeck_coefficient_by_axis_microvolt_per_K": {"best conducting": {"300 K": [507, 317, 177, 78], "600 K": [677, 480, 291, 143], "900 K": [754, 556, 362, 187]}, "second": {"300 K": [538, 345, 170, 73], "600 K": [665, 468, 282, 134], "900 K": [743, 545, 351, 177]}, "third": {"300 K": [531, 338, 174, 82], "600 K": [680, 483, 295, 147], "900 K": [758, 560, 365, 189]}}, "conductivity_over_relaxation_time_1e18_per_ohm_m_s": {"300 K": [0.033, 0.33, 3.0, 25], "600 K": [0.028, 0.28, 2.7, 24], "900 K": [0.024, 0.24, 2.3, 21]}, "conductivity_over_relaxation_time_by_axis_1e18_per_ohm_m_s": {"best conducting": {"300 K": [0.037, 0.36, 3.3, 28], "600 K": [0.03, 0.3, 2.9, 26], "900 K": [0.026, 0.26, 2.6, 23]}, "second": {"300 K": [0.034, 0.34, 3.1, 26], "600 K": [0.029, 0.29, 2.7, 23], "900 K": [0.024, 0.24, 2.3, 20]}, "third": {"300 K": [0.028, 0.28, 2.6, 23], "600 K": [0.025, 0.24, 2.4, 22], "900 K": [0.022, 0.22, 2.1, 20]}}, "fermi_level_below_the_valence_band_top_eV": {"300 K": [-0.08, -0.02, 0.06, 0.2], "600 K": [-0.25, -0.13, 0.0, 0.17], "900 K": [-0.44, -0.27, -0.08, 0.13]}, "conductivity_mass_in_electron_masses": {"300 K": [0.85, 0.87, 0.93, 1.1], "600 K": [1.0, 1.0, 1.0, 1.2], "900 K": [1.2, 1.2, 1.2, 1.3]}, "seebeck_mass_in_electron_masses": {"300 K": [1.3, 1.3, 1.6, 2.7], "600 K": [2.0, 2.0, 2.2, 2.8], "900 K": [2.5, 2.5, 2.5, 2.8]}, "highest_power_factor_over_relaxation_time_1e10_W_per_m_K2_s": {"300 K": 15, "600 K": 47, "900 K": 72}, "doping_at_that_power_factor_per_cm3": {"300 K": 1e+21, "600 K": 1e+21, "900 K": 1e+21}, "seebeck_coefficient_at_that_power_factor_microvolt_per_K": {"300 K": 77, "600 K": 141, "900 K": 184}, "with_a_coefficient_of_at_least_100_microvolt_per_K": {"highest_power_factor_over_relaxation_time_1e10_W_per_m_K2_s": {"300 K": 13}, "doping_at_that_power_factor_per_cm3": {"300 K": 5e+20}, "seebeck_coefficient_at_that_power_factor_microvolt_per_K": {"300 K": 101}}, "gap_of_these_bands_eV": 2.16}, "structure": {"cell": {"a": 7.705, "b": 10.788, "c": 5.462, "beta": 135.1}, "sites": [["Cu", "2a", 0, 0, 0], ["Cu", "2b", 0, 0.2795, 0.5], ["Ga", "2a", 0, 0.5131, 0], ["Al", "2b", 0, 0.7711, 0.5], ["Se", "4c", 0.2442, 0.1417, 0.9971], ["S", "4c", 0.249, 0.8897, 0.5072]], "relaxed_in": "r²SCAN", "starting_structure": "a calculated one from the Materials Project"}, "ground_state": {"method": "r²SCAN", "program": "dft", "energy_above_hull_meV_per_atom": 30, "magnetic_order": "none"}, "notes_on_the_results": {"notes": ["The bands are r²SCAN's, corrected by a fit to HSE06's own levels at 44 k-points. Near the edges the fit misses a point that is left out of it by about 6 meV, on average.", "The bands have a gap of 2.16 eV, against a gap of 1.33 eV in r²SCAN with spin–orbit coupling.", "Within 0.3 eV of their top, the valence bands have maxima at Γ (one valley), at Γ (one valley, 0.06 eV lower), at Γ (one valley, 0.20 eV lower) and at the zone-boundary point k = (1, 0, −0.5) (one valley, in one spin–orbit branch, 0.26 eV lower). Here k is in the reciprocal axes of the conventional cell. Valleys with a barrier of under 15 meV between them count as one. Where the coupling parts the spins, a valley that is named for a point may lie beside it.", "The highest power factor is sought among the dopings of 10¹⁷ to 10²¹ per cm³ that give the coefficient the carriers' own sign, and leave the Fermi level within 0.5 eV of the gap. At 300, 600 and 900 K it is still rising at one of those limits. At 300 K its coefficient is under 100 μV/K in size, so the carriers' own conduction of heat would leave a poor thermoelectric."]}, "run_times": {"this_property": ["r²SCAN+SOC single point with band energies, 8 runs (8 atoms, 75 k-points): from 11 s (bands at 5 k-points) to 32 s (bands at 133 k-points) on 16 vCPUs (AMD EPYC), summing to 2.6 min.", "Gaussian-process model of a hybrid's correction to the bands, 3 runs: 2 to 4 s each on 4 vCPUs (Intel Xeon), summing to 9 s.", "HSE06+SOC single point with band energies, 2 runs (8 atoms, 3×3×3 k-mesh, light settings): 83 s (bands at 15 k-points) and 1.7 min (bands at 19 k-points) on 16 vCPUs (AMD EPYC).", "BoltzTraP2, band interpolation and Boltzmann transport (8 atoms, 12 bands, 446 irreducible k-points): 29 s on 4 vCPUs (Intel Xeon).", "BoltzTraP2, band interpolation and search for valleys (8 atoms, 12 bands, 446 irreducible k-points): 27 s on 4 vCPUs (Intel Xeon).", "Together these used 96 vCPU-minutes."]}}